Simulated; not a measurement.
{"formula": "C13H11BrO2S", "space_group": "P-1", "property": "effective masses", "method": {"name": "r²SCAN+rVV10 without spin–orbit coupling or phonons, as the bare bands' conductivity masses, averaged over each edge's carriers at 300 K", "program": "The DFT code and BoltzTraP2 26.3.1"}, "notes": ["A carrier's mass is the harmonic mean over directions.", "The distance to the next band is the least at one k-point, among the states within 0.1 eV of the edge.", "A density-of-states mass gives the effective density of states at 300 K, and can lie under the conductivity mass where a band isn't parabolic.", "Values are capped at 50 mₑ. A heavier mass is only rough, and the interpolation's noise can make it far too light.", "Coordinates of k are in the reciprocal axes of the conventional cell.", "The remaining notes are on the crystal's structure and ground state.", "In a crystal of molecules, the gap in r²SCAN+rVV10 was typically 35 to 45% narrower than by G₀W₀ in our tests."], "values": {"electron_mass_mₑ": 4.5, "electron_masses_by_direction_mₑ": {"at 4° from b": 1.8, "at 7° from [10−1]": 12, "at 28° from a": "over 50"}, "electron_density_of_states_mass_mₑ": 7.4, "effective_density_of_conduction_states_at_300_K_per_cm3": 5e+20, "conduction_bottom_at": "zone-boundary point k = (0.5, 0.5, 0)", "distance_to_the_next_conduction_band_eV": 0.17, "hole_mass_mₑ": 28, "hole_masses_by_direction_mₑ": {"at 21° from [1−11]": 21, "at 11° from [110]": 25, "at 5° from [10−1]": "over 50"}, "hole_density_of_states_mass_mₑ": 12, "effective_density_of_valence_states_at_300_K_per_cm3": 1e+21, "valence_top_at": "near k = (−0.17, 0.33, 0.06)", "distance_to_the_next_valence_band_eV": 0.15}, "structure": {"cell": {"a": 6.518, "b": 9.44, "c": 10.713, "alpha": 69.14, "beta": 76.58, "gamma": 73.04}, "sites": [["C", "2i", 0.0203, 0.3782, 0.394], ["C", "2i", 0.0368, 0.1333, 0.568], ["C", "2i", 0.143, 0.242, 0.4707], ["C", "2i", 0.1876, 0.8369, 0.4144], ["C", "2i", 0.2047, 0.5917, 0.5902], ["C", "2i", 0.2366, 0.7323, 0.8254], ["C", "2i", 0.2617, 0.8824, 0.0892], ["C", "2i", 0.3092, 0.701, 0.4934], ["C", "2i", 0.3101, 0.2818, 0.9458], ["C", "2i", 0.33, 0.8033, -0.0067], ["C", "2i", 0.3748, 0.2034, 0.8503], ["C", "2i", 0.4098, 0.8765, 0.1657], ["C", "2i", 0.4551, 0.2798, 0.024], ["H", "2i", 0.1322, 0.027, 0.6285], ["H", "2i", 0.0891, 0.7525, 0.7843], ["H", "2i", 0.0953, 0.9482, 0.1011], ["H", "2i", 0.1425, 0.3441, 0.961], ["H", "2i", 0.2964, 0.4855, 0.6534], ["H", "2i", 0.2962, 0.6073, 0.8728], ["H", "2i", 0.3181, 0.2164, 0.4557], ["H", "2i", 0.2624, 0.2013, 0.7909], ["H", "2i", 0.36, 0.7786, 0.7451], ["H", "2i", 0.3996, 0.3407, 0.0985], ["H", "2i", 0.4843, 0.6807, 0.479], ["O", "2i", 0.1762, 0.8138, 0.9226], ["O", "2i", 0.4838, 0.0238, 0.6617], ["S", "2i", 0.3188, 0.9803, 0.2879], ["Br", "2i", 0.1635, 0.5294, 0.2632]], "relaxed_in": "r²SCAN+rVV10", "starting_structure": "a measured one from the Crystallography Open Database"}, "ground_state": {"method": "r²SCAN+rVV10", "program": "dft", "energy_above_hull_meV_per_atom": 250, "magnetic_order": "none"}, "notes_on_the_results": {"notes": ["Electrons, whose edge lies at the zone-boundary point k = (0.5, 0.5, 0): 1.75 mₑ at 4° from b, 11.9 at 7° from [10−1] and 94 at 28° from a, with a harmonic mean of 4.51. Their density-of-states mass, with all bands and valleys, is 7.36 mₑ. At the edge's own wavevector, the next band lies 0.47 eV higher. Among the states within 0.1 eV of the edge, that vertical distance falls to about 0.17 eV.", "Holes, whose edge lies at a point near k = (−0.17, 0.33, 0.06): 21.4 mₑ at 21° from [1−11], 25.1 at 11° from [110] and 52 at 5° from [10−1], with a harmonic mean of 28.3. Their density-of-states mass, with all bands and valleys, is 11.8 mₑ. At the edge's own wavevector, the next band lies 0.26 eV lower. Among the states within 0.1 eV of the edge, that vertical distance falls to about 0.15 eV.", "The remaining notes are on the crystal's structure and ground state.", "Its volume ends 6% smaller than in the measured structure from which it began. The calculation leaves out thermal and zero-point expansion."], "on_the_method": {"known_error": "We have no test on crystals of molecules or on bands as narrow as its electrons' and holes', whose masses depend strongly on the functional, and whose real carriers often hop as small polarons."}}, "run_times": {"this_property": ["r²SCAN+rVV10 single point with band energies, 6 runs (56 atoms, 18 k-points): from 8 s (bands at 55 k-points) to 66 s (bands at 300 k-points) on 16 vCPUs, summing to 3.6 min.", "BoltzTraP2, band interpolation and Boltzmann transport (56 atoms, 8 bands, 397 irreducible k-points): 4 s on 4 vCPUs (AMD EPYC).", "Together these used 58 vCPU-minutes."]}}